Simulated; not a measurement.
{"title": "Diffusion of In through ZrC, by C vacancies", "series": ["Guests in ZrC, on the C site", "In in conducting carbides, on a non-metal's site"], "method": "Plane-wave PAW DFT in our DFT code, in a neutral periodic cell of the ideal crystal, of fixed size, at 0 K, with no zero-point energy or spin–orbit coupling. The learned potentials PET-MAD-S 1.6 and PET-OMat-S 1.0 proposed starting structures, and give none of the values. r²SCAN relaxed them with quicker settings: a 2×2×2 k-mesh, a smearing of 0.2 eV, coarser grids, larger cores for a host's late metals, and plane waves that fade out around 390 eV. r²SCAN's energies are single points at those structures, on a 5×5×5 mesh (interpolated from a coarser one) with that cutoff at 390 eV and a search for lower electronic and magnetic states, and are extrapolated from a smearing of 0.1 eV to none. PBEsol, RPBE and optB86b-vdW gave single points on the coarse mesh, with spin only where r²SCAN has moments and with those structures stretched to each one's own lattice, and take r²SCAN's correction for the mesh.", "search": "As the barrier was high, each potential led a search of its own. In the one that is kept, the potential found 5 forms and tried 48 paths between them. Over both, r²SCAN made 14 relaxations, screened the saddles that could matter by single points, and made 6 climbing-image elastic bands, from bent starts. No saddle's vibrations were calculated. The search allows one vacancy, within 6.0 Å of the guest, and at most one host atom on a wrong site, so it leaves out clusters of vacancies. This is diffusion through the perfect lattice, while in a real film grain boundaries are often much faster.", "definitions": "The migration barrier is the highest saddle of the lowest path found on which the guest can travel without end, over the defect's lowest form. The pair has to travel as a whole, so the vacancy must also get round the guest, or leave it and come back. A binding energy is positive where the two attract. The activation energies are the highest saddle over the lone guest on its site, with and without the cost of making the vacancy, and hold at low temperature while few guests are paired. But where a vacancy costs less than the binding energy, most guests on these sites are paired in equilibrium, so the one with equilibrium vacancies counts from the pair, and equals the migration barrier. Clusters aren't allowed for. A guest that prefers another sort of site has to pay that difference too. A removed host atom goes to a reservoir at either of two limits. Each is where the host meets that pure element (hexagonal close-packed Zr; diamond) or, if that comes first, where the other element's vacancies cost nothing. Each method has its own limits, which are named as in r²SCAN. These are outer bounds, which ignore antisites, the host's other compounds and any that the guest would form. A relaxation volume is by how much the defect would swell a free crystal, and directions are on the conventional cell's three axes.", "known_errors": "Against measurements, the main method's activation energies with equilibrium vacancies, taken at a pure element's chemical potential or midway between the two and not at these records' narrower limits, were 51% off on average (2.25 eV, and at worst 101% too high, for Mo in MoSi₂) for 10 cases in TiC, ZrC, NbC, NiAl, MoSi₂, TiSi₂, CoSi₂ and TiN, and 9 were too high. That misses our mark for the values. The other functionals erred alike. The cell's size and the search's limits explain a part. The rest, which wasn't tested, is probably that real samples are off stoichiometry, and diffuse by clusters of defects or along boundaries. So diffusion in a real film may be many decades faster. The barrier wasn't checked apart from the other terms. In tests, a final mesh 1.6 times as dense moved 9 barriers by 0.01 eV on average (0.4% of their size, and 0.03 eV at most), and 21 vacancies' formation energies by 0.03 eV on average (1.4% of their size, and 0.13 eV at most). Cells of twice the size moved 14 barriers by 0.09 eV on average (3.0% of their size, and 0.39 eV at most), and 12 vacancies' formation energies by 0.07 eV on average (2.3% of their size, and 0.29 eV at most). VASP in our DFT code's place moved 7 barriers by 0.01 eV on average (0.3% of their size, and 0.02 eV at most), and 4 vacancies' formation energies by 0.01 eV on average (0.3% of their size, and 0.02 eV at most). The search can miss a lower path or form. Of 53 routes that a test searched again, twice as hard and with other potentials, 4 ended with a saddle or a resting form over 0.1 eV lower, and 2 with one that much higher, by up to 23% of the barrier. Binding energies are less sure in proportion. The denser mesh moved 7 of them by 0.03 eV on average (9% of their size, and 0.06 eV at most), and the larger cells moved 10 by 0.04 eV (10%, and 0.14 eV at most).", "host": {"name": "ZrC", "structure": "rock salt", "space_group": "Fm-3m (225)", "r²SCAN lattice constants, Å": [4.712, 4.712, 4.712], "r²SCAN bulk modulus, GPa": 230, "supercell": "128 sites, at least 13.33 Å from their images", "formation energy, eV per atom": {"r²SCAN": -1.06, "PBEsol": -0.93, "RPBE": -0.92, "optB86b-vdW": -0.99}, "r²SCAN mean Bader charges, e": {"Zr": 2.0, "C": -2.0}, "r²SCAN chemical potentials, in eV from the pure elements'": {"Zr-rich (where C vacancies cost nothing)": {"Zr": -0.98, "C": -1.14}, "C-rich": {"Zr": -2.13, "C": 0.0}}}, "values": {"migration barrier, eV": {"r²SCAN": 3.23, "PBEsol": 3.14, "RPBE": 2.96, "optB86b-vdW": 3.23}, "vacancy's formation energy, eV": {"against pure C": {"r²SCAN": 1.14, "PBEsol": 0.97, "RPBE": 0.88, "optB86b-vdW": 1.19}, "Zr-rich (where C vacancies cost nothing)": {"r²SCAN": 0.0, "PBEsol": 0.0, "RPBE": 0.0, "optB86b-vdW": 0.0}, "C-rich": {"r²SCAN": 1.14, "PBEsol": 0.97, "RPBE": 0.88, "optB86b-vdW": 1.19}}, "activation energy with equilibrium vacancies, eV": {"Zr-rich (where C vacancies cost nothing)": {"r²SCAN": 3.23, "PBEsol": 3.14, "RPBE": 2.96, "optB86b-vdW": 3.23}, "C-rich": {"r²SCAN": 4.29, "PBEsol": 4.0, "RPBE": 3.75, "optB86b-vdW": 4.31}}, "binding energy of the lowest pair, eV": {"r²SCAN": 0.08, "PBEsol": 0.11, "RPBE": 0.09, "optB86b-vdW": 0.1}, "activation energy at a fixed concentration of vacancies, eV": {"r²SCAN": 3.15, "PBEsol": 3.03, "RPBE": 2.88, "optB86b-vdW": 3.12}, "r²SCAN binding energy of a pair 5.77 Å apart, eV": 0.07, "the path's highest hop that moves the guest": {"in which": "the guest moves 3.12 Å", "its top over the lowest pair, eV": {"r²SCAN": 1.86, "PBEsol": 2.1, "RPBE": 1.89, "optB86b-vdW": 2.13}}, "directions": "That barrier is for travel in all three dimensions.", "agreement": "r²SCAN, PBEsol, RPBE and optB86b-vdW put the migration barrier from 2.96 to 3.23 eV, a spread of 8% of r²SCAN's value."}, "rates": {"about": "Each is log₁₀ of a rate in s⁻¹, as ν exp(−E/kT) with that functional's energy. ν is 17 THz, the frequency in a sine-shaped well of the limiting hop's r²SCAN height, length and mass. That leaves out the entropy and the number of equivalent hops, which can add two or more decades, and an error of 0.1 eV is 0.75 decades at 400 °C.", "one pair's passages over the highest saddle": {"100 °C": {"r²SCAN": -30.4, "PBEsol": -29.2, "RPBE": -26.8, "optB86b-vdW": -30.3}, "400 °C": {"r²SCAN": -11.0, "PBEsol": -10.3, "RPBE": -9.0, "optB86b-vdW": -10.9}, "800 °C": {"r²SCAN": -1.9, "PBEsol": -1.5, "RPBE": -0.7, "optB86b-vdW": -1.9}}}, "the lowest form, in r²SCAN": {"form": "The guest is on a site of C, 0.1 Å from its centre. Empty site: C (3.2 Å from the guest).", "guest's nearest atoms' distances, Å": {"Zr": [2.6, 2.6, 2.62, 2.62, 2.67, 2.67], "C": [3.29, 3.29, 3.29, 3.29, 3.35, 3.35]}, "guest's moment, μB": 0.0, "relaxation volume, Å³": 19.8, "atoms around the guest (x y z from it, Å)": "Zr 0.00 -0.20 2.59; Zr 0.00 2.59 -0.20; Zr -2.61 -0.07 -0.07; Zr 2.62 -0.07 -0.07; Zr 0.00 -2.67 -0.08; Zr 0.00 -0.08 -2.67; C -2.35 2.29 -0.07; C -2.35 -0.07 2.29; C 2.35 2.30 -0.07; C 2.35 -0.07 2.30; C 0.00 -2.42 2.32; C 0.00 2.32 -2.42; C -2.36 -2.44 -0.07; C -2.36 -0.07 -2.44; C 2.37 -0.07 -2.43; C 2.37 -2.43 -0.07; C 0.00 -2.44 -2.44"}, "the highest saddle, in r²SCAN": {"on a hop in which": "an atom of C moves 2.12 Å", "that atom's nearest atoms' distances, Å": {"C": [2.15], "Zr": [2.15, 2.19, 2.26], "In": [2.23]}, "guest's nearest atoms' distances, Å": {"C": [2.23], "Zr": [2.61, 2.62, 2.63, 2.64, 2.64, 2.65]}, "guest's Bader charge, e": -0.35, "guest's Bader volume, Å³": 18.9, "guest's moment, μB": 0.0, "relaxation volume, Å³": 25.5, "atoms around the guest (x y z from it, Å)": "C 1.41 -1.51 -0.85; Zr 2.61 0.18 0.04; Zr -0.06 0.07 2.62; Zr -0.12 0.05 -2.63; Zr -0.25 -2.63 0.06; Zr -0.04 2.64 -0.02; Zr -2.65 0.05 -0.01; C 0.03 -2.27 -2.31; C 2.33 0.05 2.30; C -0.04 -2.31 2.34; C -2.36 0.05 -2.40; C 2.34 2.42 -0.03; C -2.41 0.06 2.36; C -0.04 2.42 2.35; C -0.03 2.41 -2.38; C -2.46 -2.33 -0.01; C -2.40 2.42 -0.02"}, "path": {"about": "Energies here are r²SCAN's with the quicker settings, over form A, which is the lowest with the final ones. These hops can be repeated without end, and each round advances the guest by 1.67 Å along [1 0 -1] on average.", "forms": {"A": {"energy, eV": 0.0, "form": "The guest is on a site of C, 0.1 Å from its centre. Empty site: C (3.2 Å from the guest)."}, "B": {"energy, eV": 2.41, "form": "The guest is on a site of C, 0.03 Å from its centre. Empty or shared sites: C (3.4 Å from the guest), C (3.4 Å from the guest). An atom of C (2.2 Å from the guest) lies off the sites, 1.48 Å from an atom of C."}}, "hops": [{"from": "A", "to": "B", "in which": "an atom of C moves 2.12 Å", "top, eV": 3.24}, {"from": "B", "to": "A", "in which": "an atom of C moves 2.12 Å", "top, eV": 3.24}, {"from": "A", "to": "A", "in which": "the guest moves 3.12 Å", "top, eV": 1.88}]}, "run_times": ["r²SCAN relaxation of the perfect supercell, in our DFT code (128 atoms): 56 s on 16 vCPUs (AMD EPYC).", "r²SCAN single points at the full cutoff, on the fine mesh with a search for lower electronic states, and on the coarse mesh, in our DFT code, 2 runs (127 to 128 atoms): 650 to 667 s each on 16 vCPUs (AMD EPYC).", "single points in PBEsol, RPBE, optB86b-vdW, in our DFT code, 2 runs (127 to 128 atoms): 83 to 88 s each on 8 vCPUs (AMD EPYC).", "relaxations of a reference crystal or molecule in each functional, in our DFT code, 8 runs (2 to 8 atoms): 4 to 25 s each on 8 vCPUs (AMD EPYC).", "a search for forms and paths with the learned potential PET-OMat-S 1.0, which only proposes structures (127 atoms): 783 s on 8 vCPUs (AMD EPYC).", "a stretch of the search for the lowest path, which is many r²SCAN relaxations and elastic bands, in our DFT code, 2 runs (127 atoms): 70 to 86 s each on one H100.", "a search for forms and paths with the learned potential PET-MAD-S 1.6, which only proposes structures (127 atoms): 2,019 s on 8 vCPUs (AMD EPYC).", "r²SCAN single points at the full cutoff, on the fine mesh with a search for lower electronic states, and on the coarse mesh, in our DFT code, 6 runs (127 to 128 atoms): 26 to 35 s each on one H100.", "single points in PBEsol, RPBE, optB86b-vdW, in our DFT code, 2 runs (127 to 128 atoms): 10 to 35 s each on one H100.", "a search for single sites' forms with the learned potential PET-OMat-S 1.0, which only proposes structures, 2 runs (127 to 128 atoms): 97 to 507 s each on 4 vCPUs (AMD EPYC).", "r²SCAN relaxations of one site, in our DFT code, 2 runs (127 to 128 atoms): 49 to 94 s each on 8 vCPUs (AMD EPYC, AMD EPYC 9755)."]}